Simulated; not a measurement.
{"formula": "ThSiSe", "space_group": "I4/mmm", "property": "plasma frequency and Fermi velocity", "method": {"name": "r²SCAN", "program": "The DFT code and BoltzTraP2 26.3.1", "known_error": "In our tests on 28 metals, its plasma frequencies missed the measured ones by 13% in the median and were mostly too high, most of all in the magnets Fe and FeSn, at 1.7 and 2.6 times the measured."}, "notes": ["BoltzTraP2 interpolated the bands from 14850 irreducible k-points. The sums over the Fermi surface are at 300 K, without spin–orbit coupling. The plasma frequency is Drude's, unscreened. All electrons are taken to have one mean free path λ, which isn't calculated. Correlations that make electrons heavier are left out.", "The remaining notes are on the crystal's structure and ground state.", "A real form can lie above another if it is made at high pressure or temperature. DFT can also misrank two forms, as r²SCAN puts rutile above anatase, and hcp Co above bcc."], "caution": "The crystal's structure or ground state is in some doubt; see the notes after the results.", "structure": {"cell": {"a": 4.002, "c": 17.745}, "sites": [["Th", "4e", 0, 0, 0.1302], ["Si", "4c", 0, 0.5, 0], ["Se", "4e", 0, 0, 0.3113]], "relaxed_in": "r²SCAN", "starting_structure": "a calculated one from the Materials Project"}, "values": {"plasma_frequency_eV": 2.91, "rms_fermi_velocity_1e5_m_per_s": 7.31, "resistivity_times_mean_free_path_1e-16_ohm_m2": 46.9, "lowest_plasma_frequency_eV": 0.63, "highest_plasma_frequency_eV": 3.53, "resistivity_times_mean_free_path_along_best_axis_1e-16_ohm_m2": 32.1, "resistivity_times_mean_free_path_along_worst_axis_1e-16_ohm_m2": 580}, "ground_state": {"method": "r²SCAN", "program": "dft", "energy_above_hull_meV_per_atom": 18, "magnetic_order": "none"}, "notes_on_the_results": {"notes": ["The plasma frequency is 3.53 eV in the ab plane and 0.63 along c, with a root mean square of 2.91. On their own k-mesh, these sums have 0.14 states per eV and atom at the Fermi level.", "The resistivity times λ is 32.1 × 10⁻¹⁶ Ω m² in the ab plane and 580 along c, with a harmonic mean of 46.9.", "The remaining notes are on the crystal's structure and ground state.", "The crystal lies 18 meV per atom above another structure of this formula, one from our own calculations in space group Imm2."]}, "run_times": {"this_property": ["r²SCAN single point with band energies, 2 runs (6 atoms, 400 k-points): 11 s (bands at 60 k-points) and 17 s (bands at 157 k-points) on 4 vCPUs (AMD EPYC).", "r²SCAN single point with band energies, 18 runs (6 atoms, 400 k-points): from 10 s (bands at 320 k-points) to 39 s (bands at 2,475 k-points) on 16 vCPUs, summing to 6.1 min.", "BoltzTraP2, band interpolation and Boltzmann transport, 5 runs (6 atoms, 2 bands): from 4 s (60 irreducible k-points) to 32 s (2,208 irreducible k-points) on 4 vCPUs (Intel Xeon), summing to 54 s.", "BoltzTraP2, band interpolation and Boltzmann transport, 2 runs (6 atoms, 2 bands): 3.5 min (6,664 irreducible k-points) and 22 min (14,850 irreducible k-points) on 32 vCPUs.", "Together these used 15 vCPU-hours."]}}